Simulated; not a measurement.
{"formula": "MnZrSe3", "space_group": "P2_1/m", "property": "Bader charges", "method": {"name": "r²SCAN+rVV10, with Bader's analysis of the density", "program": "our DFT code", "known_error": "In our tests on over 100 crystals, our DFT code's and VASP's mean charges of an element differed by 0.01 e in the median, and by about 0.3 e at most, in perchlorates, where our DFT code's match a calculation with all the electrons."}, "notes": ["Sites are numbered by element in the order of the structure's list, and are given only where an element's atoms differ by 0.05 e or more.", "A Bader charge is not an oxidation state: in a salt it's usually smaller, and in an alloy it also counts how the atoms share the space.", "Our own script averages the atoms' charges, and gives any maximum of the density on a bond between two like atoms of a non-metal or metalloid to those atoms.", "The remaining notes are on the crystal's structure and ground state.", "A non-collinear magnetic order, of which none was calculated, may be lower.", "Without a U, the gap in r²SCAN+rVV10 of a compound with moments on an open d shell can be several times too narrow.", "r²SCAN+rVV10 can choose the wrong magnetic order, or give one to a crystal that really has none."], "caution": "The crystal's structure or ground state is in some doubt; see the notes after the results.", "values": {"mean_charges_e": {"Mn": 1.16, "Zr": 2.01, "Se": -1.06}, "charges_of_unlike_sites_e": {"Se1": -1.04, "Se2": -1.11, "Se3": -1.02}, "mean_basin_volumes_Å3": {"Mn": 12.3, "Zr": 13.4, "Se": 30.3}}, "structure": {"cell": {"a": 6.672, "b": 3.812, "c": 9.355, "beta": 101.24}, "sites": [["Mn", "2e", 0.2052, 0.25, 0.4767], ["Zr", "2e", 0.358, 0.25, 0.8348], ["Se", "2e", -0.0184, 0.25, 0.6782], ["Se", "2e", 0.5347, 0.25, 0.3462], ["Se", "2e", 0.7429, 0.25, -0.007]], "relaxed_in": "r²SCAN+rVV10", "starting_structure": "a calculated one from the Alexandria database"}, "ground_state": {"method": "r²SCAN+rVV10", "program": "our DFT code", "energy_above_hull_meV_per_atom": 39, "magnetic_order": "antiferromagnetic"}, "notes_on_the_results": {"notes": ["The remaining notes are on the crystal's structure and ground state.", "The crystal's relaxation moved far from the starting structure."]}, "run_times": {"this_property": ["Our DFT code, r²SCAN+rVV10 single point with Bader charges (10 atoms, 180 k-points, spin-polarised): 73 s on 16 vCPUs (AMD EPYC)."]}}